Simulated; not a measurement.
{"series": "interstitial H in a stack of Al₂O₃ on In-terminated InP(001), by its depth at interface 1, the upper cation-terminated (001) face of InP under Al₂O₃", "what_changes": "its depth, and with it the local bonds and strain, and the potential of any built-in field, which in a glass is an accident of this small cell", "about": "These values are gathered from the members' own records, and the series may have further members that aren't given here. A pair of members is compared in the methods that have both. The methods disagree on it if two put it in opposite orders, each by more than any stated margin, and it's otherwise too close to tell if one is within that margin. Signs are counted likewise. A percentage is null where the mean size is within the margin. Agreement between methods doesn't show that they're right.", "quantities": [{"quantity": "the formation energy of charge 0, in eV, with atoms exchanged with their elements", "methods_and_checks": ["Plane-wave PAW DFT, with waves that fade out about a cutoff of 510 eV and end at 561, the one k-point (¼, ¼, ¼) and 0.01 eV of Gaussian smearing. The meta-GGA r²SCAN and the screened hybrid HSE06 each relaxed all the atoms, at a fixed lattice. Each cell is a periodic stack of 200 to 350 atoms or so, and a charge's images are corrected for in a model of layered dielectrics. Each charge has the lowest form that a search found near that site with the charge kept at the defect. Where a level lies outside the stack's gap, one of its charges is only metastable, and may lie several eV over a form that gives its carrier to the bands. A layer's band edges are calculated apart, in the same functional on a k-mesh, and lined up by the potential at its inner atoms. They are the bulk material's, and lack a thin layer's confinement, though a monolayer's are those of the lone sheet. A crystal's have r²SCAN's shift from spin–orbit coupling, which nothing else has, and a glass's lie in the tails of its bands. Against 10 measured levels of dangling bonds at Si and SiC under SiO₂, HSE06 was 0.58 eV off on average (28% of the gap). That failed our check, as it did no better between like cases than predicting no change. On Si its +1/0 levels were on average 0.31 eV too low (28%), and its 0/−1 levels 0.13 eV too high (12%). On SiC those of a C adatom over a second-layer C, which may not be the measured centre, were 2.01 eV too high (62%). Against 46 measured levels of main-group defects in bulk crystals, placed in the middle of such stacks' channels, HSE06 gave a value for 43, and was 0.13 eV off on average (7% of the gap). That missed our marks, but beat predicting no change between like cases. Against 24 measured levels of transition metals placed likewise, HSE06 was 0.18 eV off on average (13% of the gap). That passed our check. Against 9 measured levels in insulators, which are less surely assigned, HSE06 gave a value for 7, and was 0.54 eV off on average (8% of the insulator's calculated gap), mostly too low. That missed our marks, but beat predicting no change between like cases. Against 36 measured valence offsets at insulators, HSE06 was 0.73 eV off on average (36% of their size), mostly too low. That missed our marks, but beat predicting no change between like cases. HSE06's isotropic hyperfine couplings were a median of 22% from 9 measured ones. That missed our marks, but beat predicting no change between like cases. On Al₂O₃ on In-terminated InP(001): The disorder of so small a cell leaves a built-in field of about 0.5 V/nm in the film, in HSE06, which shifts its levels with depth."], "members": [{"member": "9.1 Å into the InP from interface 1, the upper cation-terminated (001) face of InP under Al₂O₃ (started beside P57)", "HSE06": 1.72, "HISS": 1.8, "r²SCAN": 1.67}, {"member": "6.1 Å into the InP from interface 1, the upper cation-terminated (001) face of InP under Al₂O₃ (started beside P78)", "note": "In charge −1 the atoms ended in different forms in HSE06 and r²SCAN, so part of their difference is one of structure.", "HSE06": 1.63, "HISS": 1.73, "r²SCAN": 1.57}, {"member": "2.3 Å into the InP from interface 1, the upper cation-terminated (001) face of InP under Al₂O₃ (started beside O113)", "note": "In charge +1 the atoms ended in different forms in HSE06 and r²SCAN, so part of their difference is one of structure. In HSE06's charge −1 the H is no atom or hydride, but still a proton on an anion, and each electron beyond charge +1 lies on the stack's own atoms beside it.", "HSE06": 2.16, "HISS": 2.25, "r²SCAN": 2.05}, {"member": "1.4 Å into the InP from interface 1, the upper cation-terminated (001) face of InP under Al₂O₃ (started beside P89)", "note": "In a cell of twice the area, charge 0 and −1 didn't stay at the defect or gave no result, so it may be bound only by the small cell.", "HSE06": 0.86, "HISS": 0.83, "r²SCAN": 0.84}, {"member": "5.3 Å into the amorphous Al₂O₃ from interface 1, the upper cation-terminated (001) face of InP under Al₂O₃ (started beside O131)", "HSE06": 2.58, "HISS": 2.65, "r²SCAN": 2.44}], "agreement": {"margin": 0.05, "all methods": {"on_each_member's_sign": {"agree": 5, "disagree": 0}, "on_each_pair's_order": {"agree": 10, "disagree": 0}}, "HISS against HSE06": {"on_each_member's_sign": {"agree": 5, "disagree": 0}, "on_each_pair's_order": {"agree": 10, "disagree": 0}, "mean_difference": 0.062, "mean_absolute_difference_as_percent_of_the_mean_size": 4.1, "mean_absolute_difference_in_changes_between_members_as_percent_of_their_mean_size": 7.1}, "r²SCAN against HSE06": {"on_each_member's_sign": {"agree": 5, "disagree": 0}, "on_each_pair's_order": {"agree": 10, "disagree": 0}, "mean_difference": -0.076, "mean_absolute_difference_as_percent_of_the_mean_size": 4.2, "mean_absolute_difference_in_changes_between_members_as_percent_of_their_mean_size": 7.6}}}, {"quantity": "the level +1/0, in eV over the valence edge of InP", "methods_and_checks": ["Plane-wave PAW DFT, with waves that fade out about a cutoff of 510 eV and end at 561, the one k-point (¼, ¼, ¼) and 0.01 eV of Gaussian smearing. The meta-GGA r²SCAN and the screened hybrid HSE06 each relaxed all the atoms, at a fixed lattice. Each cell is a periodic stack of 200 to 350 atoms or so, and a charge's images are corrected for in a model of layered dielectrics. Each charge has the lowest form that a search found near that site with the charge kept at the defect. Where a level lies outside the stack's gap, one of its charges is only metastable, and may lie several eV over a form that gives its carrier to the bands. A layer's band edges are calculated apart, in the same functional on a k-mesh, and lined up by the potential at its inner atoms. They are the bulk material's, and lack a thin layer's confinement, though a monolayer's are those of the lone sheet. A crystal's have r²SCAN's shift from spin–orbit coupling, which nothing else has, and a glass's lie in the tails of its bands. Against 10 measured levels of dangling bonds at Si and SiC under SiO₂, HSE06 was 0.58 eV off on average (28% of the gap). That failed our check, as it did no better between like cases than predicting no change. On Si its +1/0 levels were on average 0.31 eV too low (28%), and its 0/−1 levels 0.13 eV too high (12%). On SiC those of a C adatom over a second-layer C, which may not be the measured centre, were 2.01 eV too high (62%). Against 46 measured levels of main-group defects in bulk crystals, placed in the middle of such stacks' channels, HSE06 gave a value for 43, and was 0.13 eV off on average (7% of the gap). That missed our marks, but beat predicting no change between like cases. Against 24 measured levels of transition metals placed likewise, HSE06 was 0.18 eV off on average (13% of the gap). That passed our check. Against 9 measured levels in insulators, which are less surely assigned, HSE06 gave a value for 7, and was 0.54 eV off on average (8% of the insulator's calculated gap), mostly too low. That missed our marks, but beat predicting no change between like cases. Against 36 measured valence offsets at insulators, HSE06 was 0.73 eV off on average (36% of their size), mostly too low. That missed our marks, but beat predicting no change between like cases. HSE06's isotropic hyperfine couplings were a median of 22% from 9 measured ones. That missed our marks, but beat predicting no change between like cases. On Al₂O₃ on In-terminated InP(001): The disorder of so small a cell leaves a built-in field of about 0.5 V/nm in the film, in HSE06, which shifts its levels with depth."], "members": [{"member": "in charge +1, 8.5 Å into the InP from interface 1, the upper cation-terminated (001) face of InP under Al₂O₃; in charge 0, 9.1 Å into the InP from interface 1, the upper cation-terminated (001) face of InP under Al₂O₃ (started beside P57)", "note": "In HSE06 these two charges are never the lowest together.", "HSE06": 1.56, "HISS": 1.83, "TASK": 1.45, "r²SCAN": 1.25}, {"member": "in charge +1, 4.5 Å into the InP from interface 1, the upper cation-terminated (001) face of InP under Al₂O₃; in charge 0, 6.1 Å into the InP from interface 1, the upper cation-terminated (001) face of InP under Al₂O₃ (started beside P78)", "note": "In HSE06 these two charges are never the lowest together. In charge −1 the atoms ended in different forms in HSE06 and r²SCAN, so part of their difference is one of structure.", "HSE06": 1.6, "HISS": 1.9, "TASK": 1.47, "r²SCAN": 1.27}, {"member": "in charge +1, 1.3 Å into the InP from interface 1, the upper cation-terminated (001) face of InP under Al₂O₃; in charge 0, 1.4 Å into the InP from interface 1, the upper cation-terminated (001) face of InP under Al₂O₃ (started beside P89)", "note": "In HSE06 these two charges are never the lowest together. In a cell of twice the area, charge 0 and −1 didn't stay at the defect or gave no result, so it may be bound only by the small cell.", "HSE06": 1.99, "HISS": 2.3, "TASK": 1.9, "r²SCAN": 1.63}, {"member": "in charge +1, 0.1 Å into the amorphous Al₂O₃ from interface 1, the upper cation-terminated (001) face of InP under Al₂O₃; in charge 0, 2.3 Å into the InP from interface 1, the upper cation-terminated (001) face of InP under Al₂O₃ (started beside O113)", "note": "In HSE06 these two charges are never the lowest together. In charge +1 the atoms ended in different forms in HSE06 and r²SCAN, so part of their difference is one of structure. In HSE06's charge −1 the H is no atom or hydride, but still a proton on an anion, and each electron beyond charge +1 lies on the stack's own atoms beside it.", "HSE06": 3.55, "HISS": 3.87, "TASK": 3.36, "r²SCAN": 3.08}, {"member": "in charge +1, 4.9 Å into the amorphous Al₂O₃ from interface 1, the upper cation-terminated (001) face of InP under Al₂O₃; in charge 0, 5.3 Å into the amorphous Al₂O₃ from interface 1, the upper cation-terminated (001) face of InP under Al₂O₃ (started beside O131)", "note": "In HSE06 these two charges are never the lowest together.", "HSE06": 4.46, "HISS": 4.78, "TASK": 4.5, "r²SCAN": 3.92}], "agreement": {"margin": 0.05, "HISS against HSE06": {"on_each_member's_sign": {"agree": 5, "disagree": 0}, "on_each_pair's_order": {"agree": 9, "disagree": 0, "too_close_to_tell": 1}, "mean_difference": 0.304, "mean_absolute_difference_as_percent_of_the_mean_size": 11.6, "mean_absolute_difference_in_changes_between_members_as_percent_of_their_mean_size": 1.5}, "TASK against HSE06": {"on_each_member's_sign": {"agree": 5, "disagree": 0}, "on_each_pair's_order": {"agree": 9, "disagree": 0, "too_close_to_tell": 1}, "mean_difference": -0.096, "mean_absolute_difference_as_percent_of_the_mean_size": 4.3, "mean_absolute_difference_in_changes_between_members_as_percent_of_their_mean_size": 6.5}, "r²SCAN against HSE06": {"on_each_member's_sign": {"agree": 5, "disagree": 0}, "on_each_pair's_order": {"agree": 9, "disagree": 0, "too_close_to_tell": 1}, "mean_difference": -0.402, "mean_absolute_difference_as_percent_of_the_mean_size": 15.3, "mean_absolute_difference_in_changes_between_members_as_percent_of_their_mean_size": 7.7}}}, {"quantity": "the level 0/−1, in eV over the valence edge of InP", "methods_and_checks": ["Plane-wave PAW DFT, with waves that fade out about a cutoff of 510 eV and end at 561, the one k-point (¼, ¼, ¼) and 0.01 eV of Gaussian smearing. The meta-GGA r²SCAN and the screened hybrid HSE06 each relaxed all the atoms, at a fixed lattice. Each cell is a periodic stack of 200 to 350 atoms or so, and a charge's images are corrected for in a model of layered dielectrics. Each charge has the lowest form that a search found near that site with the charge kept at the defect. Where a level lies outside the stack's gap, one of its charges is only metastable, and may lie several eV over a form that gives its carrier to the bands. A layer's band edges are calculated apart, in the same functional on a k-mesh, and lined up by the potential at its inner atoms. They are the bulk material's, and lack a thin layer's confinement, though a monolayer's are those of the lone sheet. A crystal's have r²SCAN's shift from spin–orbit coupling, which nothing else has, and a glass's lie in the tails of its bands. Against 10 measured levels of dangling bonds at Si and SiC under SiO₂, HSE06 was 0.58 eV off on average (28% of the gap). That failed our check, as it did no better between like cases than predicting no change. On Si its +1/0 levels were on average 0.31 eV too low (28%), and its 0/−1 levels 0.13 eV too high (12%). On SiC those of a C adatom over a second-layer C, which may not be the measured centre, were 2.01 eV too high (62%). Against 46 measured levels of main-group defects in bulk crystals, placed in the middle of such stacks' channels, HSE06 gave a value for 43, and was 0.13 eV off on average (7% of the gap). That missed our marks, but beat predicting no change between like cases. Against 24 measured levels of transition metals placed likewise, HSE06 was 0.18 eV off on average (13% of the gap). That passed our check. Against 9 measured levels in insulators, which are less surely assigned, HSE06 gave a value for 7, and was 0.54 eV off on average (8% of the insulator's calculated gap), mostly too low. That missed our marks, but beat predicting no change between like cases. Against 36 measured valence offsets at insulators, HSE06 was 0.73 eV off on average (36% of their size), mostly too low. That missed our marks, but beat predicting no change between like cases. HSE06's isotropic hyperfine couplings were a median of 22% from 9 measured ones. That missed our marks, but beat predicting no change between like cases. On Al₂O₃ on In-terminated InP(001): The disorder of so small a cell leaves a built-in field of about 0.5 V/nm in the film, in HSE06, which shifts its levels with depth."], "members": [{"member": "in charge 0, 9.1 Å into the InP from interface 1, the upper cation-terminated (001) face of InP under Al₂O₃; in charge −1, 8.0 Å into the InP from interface 1, the upper cation-terminated (001) face of InP under Al₂O₃ (started beside P57)", "note": "In HSE06 these two charges are never the lowest together.", "HSE06": 0.99, "HISS": 1.17, "TASK": 0.76, "r²SCAN": 0.73}, {"member": "in charge 0, 6.1 Å into the InP from interface 1, the upper cation-terminated (001) face of InP under Al₂O₃; in charge −1, 6.3 Å into the InP from interface 1, the upper cation-terminated (001) face of InP under Al₂O₃ (started beside P78)", "note": "In HSE06 these two charges are never the lowest together. In charge −1 the atoms ended in different forms in HSE06 and r²SCAN, so part of their difference is one of structure.", "HSE06": 1.49, "HISS": 1.78, "TASK": 1.56, "r²SCAN": 0.79}, {"member": "in charge 0, 1.4 Å into the InP from interface 1, the upper cation-terminated (001) face of InP under Al₂O₃; in charge −1, 1.4 Å into the InP from interface 1, the upper cation-terminated (001) face of InP under Al₂O₃ (started beside P89)", "note": "In HSE06 these two charges are never the lowest together. In a cell of twice the area, charge 0 and −1 didn't stay at the defect or gave no result, so it may be bound only by the small cell.", "HSE06": 1.77, "HISS": 2.03, "TASK": 1.58, "r²SCAN": 1.5}, {"member": "in charge 0, 2.3 Å into the InP from interface 1, the upper cation-terminated (001) face of InP under Al₂O₃; in charge −1, 0.8 Å into the amorphous Al₂O₃ from interface 1, the upper cation-terminated (001) face of InP under Al₂O₃ (started beside O113)", "note": "In HSE06 these two charges are never the lowest together. In charge +1 the atoms ended in different forms in HSE06 and r²SCAN, so part of their difference is one of structure. In HSE06's charge −1 the H is no atom or hydride, but still a proton on an anion, and each electron beyond charge +1 lies on the stack's own atoms beside it.", "HSE06": -0.27, "HISS": -0.06, "TASK": -0.23, "r²SCAN": -0.34}, {"member": "in charge 0, 5.3 Å into the amorphous Al₂O₃ from interface 1, the upper cation-terminated (001) face of InP under Al₂O₃; in charge −1, 5.7 Å into the amorphous Al₂O₃ from interface 1, the upper cation-terminated (001) face of InP under Al₂O₃ (started beside O131)", "note": "In HSE06 these two charges are never the lowest together.", "HSE06": 0.57, "HISS": 0.76, "TASK": 0.28, "r²SCAN": 0.37}], "agreement": {"margin": 0.05, "HISS against HSE06": {"on_each_member's_sign": {"agree": 5, "disagree": 0}, "on_each_pair's_order": {"agree": 10, "disagree": 0}, "mean_difference": 0.226, "mean_absolute_difference_as_percent_of_the_mean_size": 22.2, "mean_absolute_difference_in_changes_between_members_as_percent_of_their_mean_size": 5.8}, "TASK against HSE06": {"on_each_member's_sign": {"agree": 5, "disagree": 0}, "on_each_pair's_order": {"agree": 9, "disagree": 0, "too_close_to_tell": 1}, "mean_difference": -0.12, "mean_absolute_difference_as_percent_of_the_mean_size": 16.1, "mean_absolute_difference_in_changes_between_members_as_percent_of_their_mean_size": 19.8}, "r²SCAN against HSE06": {"on_each_member's_sign": {"agree": 5, "disagree": 0}, "on_each_pair's_order": {"agree": 10, "disagree": 0}, "mean_difference": -0.3, "mean_absolute_difference_as_percent_of_the_mean_size": 29.5, "mean_absolute_difference_in_changes_between_members_as_percent_of_their_mean_size": 26.6}}}, {"quantity": "the formation energy of charge +1, in eV, with atoms exchanged with their elements and the Fermi level at the valence edge of InP", "methods_and_checks": ["Plane-wave PAW DFT, with waves that fade out about a cutoff of 510 eV and end at 561, the one k-point (¼, ¼, ¼) and 0.01 eV of Gaussian smearing. The meta-GGA r²SCAN and the screened hybrid HSE06 each relaxed all the atoms, at a fixed lattice. Each cell is a periodic stack of 200 to 350 atoms or so, and a charge's images are corrected for in a model of layered dielectrics. Each charge has the lowest form that a search found near that site with the charge kept at the defect. Where a level lies outside the stack's gap, one of its charges is only metastable, and may lie several eV over a form that gives its carrier to the bands. A layer's band edges are calculated apart, in the same functional on a k-mesh, and lined up by the potential at its inner atoms. They are the bulk material's, and lack a thin layer's confinement, though a monolayer's are those of the lone sheet. A crystal's have r²SCAN's shift from spin–orbit coupling, which nothing else has, and a glass's lie in the tails of its bands. Against 10 measured levels of dangling bonds at Si and SiC under SiO₂, HSE06 was 0.58 eV off on average (28% of the gap). That failed our check, as it did no better between like cases than predicting no change. On Si its +1/0 levels were on average 0.31 eV too low (28%), and its 0/−1 levels 0.13 eV too high (12%). On SiC those of a C adatom over a second-layer C, which may not be the measured centre, were 2.01 eV too high (62%). Against 46 measured levels of main-group defects in bulk crystals, placed in the middle of such stacks' channels, HSE06 gave a value for 43, and was 0.13 eV off on average (7% of the gap). That missed our marks, but beat predicting no change between like cases. Against 24 measured levels of transition metals placed likewise, HSE06 was 0.18 eV off on average (13% of the gap). That passed our check. Against 9 measured levels in insulators, which are less surely assigned, HSE06 gave a value for 7, and was 0.54 eV off on average (8% of the insulator's calculated gap), mostly too low. That missed our marks, but beat predicting no change between like cases. Against 36 measured valence offsets at insulators, HSE06 was 0.73 eV off on average (36% of their size), mostly too low. That missed our marks, but beat predicting no change between like cases. HSE06's isotropic hyperfine couplings were a median of 22% from 9 measured ones. That missed our marks, but beat predicting no change between like cases. On Al₂O₃ on In-terminated InP(001): The disorder of so small a cell leaves a built-in field of about 0.5 V/nm in the film, in HSE06, which shifts its levels with depth."], "members": [{"member": "8.5 Å into the InP from interface 1, the upper cation-terminated (001) face of InP under Al₂O₃ (started beside P57)", "HSE06": 0.16, "HISS": -0.03, "r²SCAN": 0.42}, {"member": "4.5 Å into the InP from interface 1, the upper cation-terminated (001) face of InP under Al₂O₃ (started beside P78)", "note": "In charge −1 the atoms ended in different forms in HSE06 and r²SCAN, so part of their difference is one of structure.", "HSE06": 0.03, "HISS": -0.17, "r²SCAN": 0.3}, {"member": "1.3 Å into the InP from interface 1, the upper cation-terminated (001) face of InP under Al₂O₃ (started beside P89)", "note": "In a cell of twice the area, charge 0 and −1 didn't stay at the defect or gave no result, so it may be bound only by the small cell.", "HSE06": -1.13, "HISS": -1.47, "r²SCAN": -0.79}, {"member": "0.1 Å into the amorphous Al₂O₃ from interface 1, the upper cation-terminated (001) face of InP under Al₂O₃ (started beside O113)", "note": "In charge +1 the atoms ended in different forms in HSE06 and r²SCAN, so part of their difference is one of structure. In HSE06's charge −1 the H is no atom or hydride, but still a proton on an anion, and each electron beyond charge +1 lies on the stack's own atoms beside it.", "HSE06": -1.39, "HISS": -1.62, "r²SCAN": -1.03}, {"member": "0.1 Å into the amorphous Al₂O₃ from interface 1, the upper cation-terminated (001) face of InP under Al₂O₃ (started beside O107)", "note": "In charge +1 the atoms ended in different forms in HSE06 and r²SCAN, so part of their difference is one of structure. In HSE06's charge −1 the H is no atom or hydride, but still a proton on an anion, and each electron beyond charge +1 lies on the stack's own atoms beside it.", "HSE06": -1.41, "HISS": -1.65, "r²SCAN": -1.05}, {"member": "1.4 Å into the amorphous Al₂O₃ from interface 1, the upper cation-terminated (001) face of InP under Al₂O₃ (started beside O238)", "note": "In HSE06's charge −1 the H is no atom or hydride, but still a proton on an anion, and each electron beyond charge +1 lies on the stack's own atoms beside it.", "HSE06": -1.47, "HISS": -1.72}, {"member": "4.9 Å into the amorphous Al₂O₃ from interface 1, the upper cation-terminated (001) face of InP under Al₂O₃ (started beside O131)", "HSE06": -1.88, "HISS": -2.12, "r²SCAN": -1.48}]}, {"quantity": "the level +1/−1, in eV over the valence edge of InP", "methods_and_checks": ["Plane-wave PAW DFT, with waves that fade out about a cutoff of 510 eV and end at 561, the one k-point (¼, ¼, ¼) and 0.01 eV of Gaussian smearing. The meta-GGA r²SCAN and the screened hybrid HSE06 each relaxed all the atoms, at a fixed lattice. Each cell is a periodic stack of 200 to 350 atoms or so, and a charge's images are corrected for in a model of layered dielectrics. Each charge has the lowest form that a search found near that site with the charge kept at the defect. Where a level lies outside the stack's gap, one of its charges is only metastable, and may lie several eV over a form that gives its carrier to the bands. A layer's band edges are calculated apart, in the same functional on a k-mesh, and lined up by the potential at its inner atoms. They are the bulk material's, and lack a thin layer's confinement, though a monolayer's are those of the lone sheet. A crystal's have r²SCAN's shift from spin–orbit coupling, which nothing else has, and a glass's lie in the tails of its bands. Against 10 measured levels of dangling bonds at Si and SiC under SiO₂, HSE06 was 0.58 eV off on average (28% of the gap). That failed our check, as it did no better between like cases than predicting no change. On Si its +1/0 levels were on average 0.31 eV too low (28%), and its 0/−1 levels 0.13 eV too high (12%). On SiC those of a C adatom over a second-layer C, which may not be the measured centre, were 2.01 eV too high (62%). Against 46 measured levels of main-group defects in bulk crystals, placed in the middle of such stacks' channels, HSE06 gave a value for 43, and was 0.13 eV off on average (7% of the gap). That missed our marks, but beat predicting no change between like cases. Against 24 measured levels of transition metals placed likewise, HSE06 was 0.18 eV off on average (13% of the gap). That passed our check. Against 9 measured levels in insulators, which are less surely assigned, HSE06 gave a value for 7, and was 0.54 eV off on average (8% of the insulator's calculated gap), mostly too low. That missed our marks, but beat predicting no change between like cases. Against 36 measured valence offsets at insulators, HSE06 was 0.73 eV off on average (36% of their size), mostly too low. That missed our marks, but beat predicting no change between like cases. HSE06's isotropic hyperfine couplings were a median of 22% from 9 measured ones. That missed our marks, but beat predicting no change between like cases. On Al₂O₃ on In-terminated InP(001): The disorder of so small a cell leaves a built-in field of about 0.5 V/nm in the film, in HSE06, which shifts its levels with depth."], "members": [{"member": "in charge +1, 8.5 Å into the InP from interface 1, the upper cation-terminated (001) face of InP under Al₂O₃; in charge −1, 8.0 Å into the InP from interface 1, the upper cation-terminated (001) face of InP under Al₂O₃ (started beside P57)", "HSE06": 1.27, "HISS": 1.5, "TASK": 1.1, "r²SCAN": 0.99}, {"member": "in charge +1, 4.5 Å into the InP from interface 1, the upper cation-terminated (001) face of InP under Al₂O₃; in charge −1, 6.3 Å into the InP from interface 1, the upper cation-terminated (001) face of InP under Al₂O₃ (started beside P78)", "note": "In charge −1 the atoms ended in different forms in HSE06 and r²SCAN, so part of their difference is one of structure.", "HSE06": 1.55, "HISS": 1.84, "TASK": 1.51, "r²SCAN": 1.03}, {"member": "in charge +1, 1.3 Å into the InP from interface 1, the upper cation-terminated (001) face of InP under Al₂O₃; in charge −1, 1.4 Å into the InP from interface 1, the upper cation-terminated (001) face of InP under Al₂O₃ (started beside P89)", "note": "In a cell of twice the area, charge 0 and −1 didn't stay at the defect or gave no result, so it may be bound only by the small cell.", "HSE06": 1.88, "HISS": 2.16, "TASK": 1.74, "r²SCAN": 1.56}, {"member": "in charge +1, 0.1 Å into the amorphous Al₂O₃ from interface 1, the upper cation-terminated (001) face of InP under Al₂O₃; in charge −1, 0.8 Å into the amorphous Al₂O₃ from interface 1, the upper cation-terminated (001) face of InP under Al₂O₃ (started beside O107)", "note": "In charge +1 the atoms ended in different forms in HSE06 and r²SCAN, so part of their difference is one of structure. In HSE06's charge −1 the H is no atom or hydride, but still a proton on an anion, and each electron beyond charge +1 lies on the stack's own atoms beside it.", "HSE06": 1.66, "HISS": 1.93, "TASK": 1.59, "r²SCAN": 1.39}, {"member": "in charge +1, 0.1 Å into the amorphous Al₂O₃ from interface 1, the upper cation-terminated (001) face of InP under Al₂O₃; in charge −1, 0.8 Å into the amorphous Al₂O₃ from interface 1, the upper cation-terminated (001) face of InP under Al₂O₃ (started beside O113)", "note": "In charge +1 the atoms ended in different forms in HSE06 and r²SCAN, so part of their difference is one of structure. In HSE06's charge −1 the H is no atom or hydride, but still a proton on an anion, and each electron beyond charge +1 lies on the stack's own atoms beside it.", "HSE06": 1.64, "HISS": 1.91, "TASK": 1.57, "r²SCAN": 1.37}, {"member": "in charge +1, 1.4 Å into the amorphous Al₂O₃ from interface 1, the upper cation-terminated (001) face of InP under Al₂O₃; in charge −1, 1.4 Å into the amorphous Al₂O₃ from interface 1, the upper cation-terminated (001) face of InP under Al₂O₃ (started beside O238)", "note": "In HSE06's charge −1 the H is no atom or hydride, but still a proton on an anion, and each electron beyond charge +1 lies on the stack's own atoms beside it.", "HSE06": 1.74, "HISS": 2.01, "TASK": 1.71, "r²SCAN": 1.47}, {"member": "in charge +1, 4.9 Å into the amorphous Al₂O₃ from interface 1, the upper cation-terminated (001) face of InP under Al₂O₃; in charge −1, 5.7 Å into the amorphous Al₂O₃ from interface 1, the upper cation-terminated (001) face of InP under Al₂O₃ (started beside O131)", "HSE06": 2.51, "HISS": 2.77, "TASK": 2.39, "r²SCAN": 2.15}], "agreement": {"margin": 0.05, "HISS against HSE06": {"on_each_member's_sign": {"agree": 7, "disagree": 0}, "on_each_pair's_order": {"agree": 20, "disagree": 0, "too_close_to_tell": 1}, "mean_difference": 0.267, "mean_absolute_difference_as_percent_of_the_mean_size": 15.3, "mean_absolute_difference_in_changes_between_members_as_percent_of_their_mean_size": 4.9}, "TASK against HSE06": {"on_each_member's_sign": {"agree": 7, "disagree": 0}, "on_each_pair's_order": {"agree": 19, "disagree": 0, "too_close_to_tell": 2}, "mean_difference": -0.0914, "mean_absolute_difference_as_percent_of_the_mean_size": 5.2, "mean_absolute_difference_in_changes_between_members_as_percent_of_their_mean_size": 15.0}, "r²SCAN against HSE06": {"on_each_member's_sign": {"agree": 7, "disagree": 0}, "on_each_pair's_order": {"agree": 19, "disagree": 0, "too_close_to_tell": 2}, "mean_difference": -0.327, "mean_absolute_difference_as_percent_of_the_mean_size": 18.7, "mean_absolute_difference_in_changes_between_members_as_percent_of_their_mean_size": 21.9}}}, {"quantity": "the formation energy of charge −1, in eV, with atoms exchanged with their elements and the Fermi level at the valence edge of InP", "methods_and_checks": ["Plane-wave PAW DFT, with waves that fade out about a cutoff of 510 eV and end at 561, the one k-point (¼, ¼, ¼) and 0.01 eV of Gaussian smearing. The meta-GGA r²SCAN and the screened hybrid HSE06 each relaxed all the atoms, at a fixed lattice. Each cell is a periodic stack of 200 to 350 atoms or so, and a charge's images are corrected for in a model of layered dielectrics. Each charge has the lowest form that a search found near that site with the charge kept at the defect. Where a level lies outside the stack's gap, one of its charges is only metastable, and may lie several eV over a form that gives its carrier to the bands. A layer's band edges are calculated apart, in the same functional on a k-mesh, and lined up by the potential at its inner atoms. They are the bulk material's, and lack a thin layer's confinement, though a monolayer's are those of the lone sheet. A crystal's have r²SCAN's shift from spin–orbit coupling, which nothing else has, and a glass's lie in the tails of its bands. Against 10 measured levels of dangling bonds at Si and SiC under SiO₂, HSE06 was 0.58 eV off on average (28% of the gap). That failed our check, as it did no better between like cases than predicting no change. On Si its +1/0 levels were on average 0.31 eV too low (28%), and its 0/−1 levels 0.13 eV too high (12%). On SiC those of a C adatom over a second-layer C, which may not be the measured centre, were 2.01 eV too high (62%). Against 46 measured levels of main-group defects in bulk crystals, placed in the middle of such stacks' channels, HSE06 gave a value for 43, and was 0.13 eV off on average (7% of the gap). That missed our marks, but beat predicting no change between like cases. Against 24 measured levels of transition metals placed likewise, HSE06 was 0.18 eV off on average (13% of the gap). That passed our check. Against 9 measured levels in insulators, which are less surely assigned, HSE06 gave a value for 7, and was 0.54 eV off on average (8% of the insulator's calculated gap), mostly too low. That missed our marks, but beat predicting no change between like cases. Against 36 measured valence offsets at insulators, HSE06 was 0.73 eV off on average (36% of their size), mostly too low. That missed our marks, but beat predicting no change between like cases. HSE06's isotropic hyperfine couplings were a median of 22% from 9 measured ones. That missed our marks, but beat predicting no change between like cases. On Al₂O₃ on In-terminated InP(001): The disorder of so small a cell leaves a built-in field of about 0.5 V/nm in the film, in HSE06, which shifts its levels with depth."], "members": [{"member": "8.0 Å into the InP from interface 1, the upper cation-terminated (001) face of InP under Al₂O₃ (started beside P57)", "HSE06": 2.71, "HISS": 2.98, "r²SCAN": 2.39}, {"member": "6.3 Å into the InP from interface 1, the upper cation-terminated (001) face of InP under Al₂O₃ (started beside P78)", "note": "In charge −1 the atoms ended in different forms in HSE06 and r²SCAN, so part of their difference is one of structure.", "HSE06": 3.12, "HISS": 3.51, "r²SCAN": 2.36}, {"member": "1.4 Å into the InP from interface 1, the upper cation-terminated (001) face of InP under Al₂O₃ (started beside P89)", "note": "In a cell of twice the area, charge 0 and −1 didn't stay at the defect or gave no result, so it may be bound only by the small cell.", "HSE06": 2.63, "HISS": 2.86, "r²SCAN": 2.34}, {"member": "0.8 Å into the amorphous Al₂O₃ from interface 1, the upper cation-terminated (001) face of InP under Al₂O₃ (started beside O107)", "note": "In charge +1 the atoms ended in different forms in HSE06 and r²SCAN, so part of their difference is one of structure. In HSE06's charge −1 the H is no atom or hydride, but still a proton on an anion, and each electron beyond charge +1 lies on the stack's own atoms beside it.", "HSE06": 1.92, "HISS": 2.22, "r²SCAN": 1.73}, {"member": "0.8 Å into the amorphous Al₂O₃ from interface 1, the upper cation-terminated (001) face of InP under Al₂O₃ (started beside O113)", "note": "In charge +1 the atoms ended in different forms in HSE06 and r²SCAN, so part of their difference is one of structure. In HSE06's charge −1 the H is no atom or hydride, but still a proton on an anion, and each electron beyond charge +1 lies on the stack's own atoms beside it.", "HSE06": 1.9, "HISS": 2.2, "r²SCAN": 1.71}, {"member": "1.4 Å into the amorphous Al₂O₃ from interface 1, the upper cation-terminated (001) face of InP under Al₂O₃ (started beside O238)", "note": "In HSE06's charge −1 the H is no atom or hydride, but still a proton on an anion, and each electron beyond charge +1 lies on the stack's own atoms beside it.", "HSE06": 2.02, "HISS": 2.3, "r²SCAN": 1.94}, {"member": "5.7 Å into the amorphous Al₂O₃ from interface 1, the upper cation-terminated (001) face of InP under Al₂O₃ (started beside O131)", "HSE06": 3.15, "HISS": 3.41, "r²SCAN": 2.81}], "agreement": {"margin": 0.05, "all methods": {"on_each_member's_sign": {"agree": 7, "disagree": 0}, "on_each_pair's_order": {"agree": 16, "disagree": 1, "too_close_to_tell": 4}}, "HISS against HSE06": {"on_each_member's_sign": {"agree": 7, "disagree": 0}, "on_each_pair's_order": {"agree": 19, "disagree": 0, "too_close_to_tell": 2}, "mean_difference": 0.29, "mean_absolute_difference_as_percent_of_the_mean_size": 11.6, "mean_absolute_difference_in_changes_between_members_as_percent_of_their_mean_size": 8.6}, "r²SCAN against HSE06": {"on_each_member's_sign": {"agree": 7, "disagree": 0}, "on_each_pair's_order": {"agree": 16, "disagree": 0, "too_close_to_tell": 5}, "mean_difference": -0.31, "mean_absolute_difference_as_percent_of_the_mean_size": 12.4, "mean_absolute_difference_in_changes_between_members_as_percent_of_their_mean_size": 36.1}}}]}